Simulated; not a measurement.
{"formula": "MoBr2Cl", "space_group": "Pmmn", "property": "refractive index and optical absorption", "method": {"name": "r²SCAN+U+rVV10 by independent particles, moved to HSE06's gap, without excitons, local fields, phonons or spin–orbit coupling", "program": "dft", "known_error": "We have no test on magnets, and in our tests on 54 other crystals with direct gaps over 1.2 eV, it missed the refractive index measured below the gap by 3% on average."}, "notes": ["In a magnet one shift for all transitions is crude, and those within an ion's own shell, which colour many such crystals, are missing. Local fields would lower the index and the absorption most for light polarised perpendicular to its chains.", "The onsets share the error of HSE06's gap. In our one test on a magnet of a 4d or 5d metal HSE06's gap was about 2 eV wider than the measured one, and in 44 magnetic insulators of 3d metals it missed by 0.7 eV on average.", "The remaining notes are on the crystal's structure and ground state.", "r²SCAN+U+rVV10 can choose the wrong magnetic order, or give one to a crystal that really has none."], "caution": "The crystal's structure or ground state is in some doubt; see the notes after the results.", "values": {"refractive_index_at_long_wavelengths": 2.13, "electronic_permittivity": 4.54, "refractive_index_at_589_nm": 2.25, "refractive_index_at_589_nm_by_polarisation": {"along a": 2.4, "along b": 2.14, "along c": 2.2}, "birefringence_at_long_wavelengths": 0.205, "birefringence_at_589_nm": 0.26, "abbe_number": 12, "onset_of_direct_absorption_at_1_per_μm_eV": 3.27, "onset_above_band_gap_eV": 0.12, "onset_of_direct_absorption_at_10_per_μm_eV": 3.5, "direct_absorption_at_589_nm_per_μm": 0, "efficiency_of_an_ideal_solar_cell_0.5_μm_thick_by_direct_absorption_percent": 2.4}, "structure": {"origin_choice": 2, "cell": {"a": 6.347, "b": 11.121, "c": 6.475}, "sites": [["Mo", "4f", -0.0023, 0.25, 0.2422], ["Br", "2a", 0.25, 0.25, 0.9219], ["Br", "2b", 0.25, 0.75, 0.4345], ["Br", "4e", 0.25, 0.0879, 0.398], ["Cl", "4e", 0.25, 0.6, 0.9039]], "relaxed_in": "r²SCAN+U+rVV10 (U = 2.7 eV on Mo)", "starting_structure": "a calculated one, made by putting other elements into a structure from the Materials Project or the Crystallography Open Database and relaxing it with the learned potential PET-OMat"}, "ground_state": {"method": "r²SCAN+U+rVV10", "program": "dft", "energy_above_hull_meV_per_atom": 38, "magnetic_order": "antiferromagnetic"}, "notes_on_the_results": {"notes": ["Every transition is moved down by 0.20 eV, which makes the least direct gap 3.16 eV, as in HSE06. That is also its band gap.", "The transition across r²SCAN+U+rVV10's least direct gap, at Γ, is forbidden or nearly so: its Kane energy 2|p|²/m is under 0.01 eV. The first transition at that point whose mean Kane energy is 1 eV or more lies 0.74 eV higher.", "The polarisations' onsets lie close together: their spread, from where one reaches 1 per μm to where all do, is 0.03 eV.", "Up to 10 eV, the mean ε₂, smoothed by 0.1 eV, has a peak of 7.0 at 5.4 eV.", "Sunlight (AM1.5G) offers 1.2 mA/cm² above the band gap of 3.16 eV, of which a film 500 nm thick on a mirror, with no reflection at its front, absorbs 0.9. With only the radiative loss of a perfect absorber with that gap, a film's efficiency would be 2.4%.", "The remaining notes are on the crystal's structure and ground state.", "The crystal's relaxation moved far from the starting structure.", "A U works against bonds between atoms of Mo or W, and favours moments in their place. In this crystal, atoms of Mo or W have moments, and their polyhedra share edges or faces. Not all such neighbours really bond. But if these do, their moments, their couplings and the gap may be false, and a form with shorter bonds may be more stable.", "The gap in r²SCAN+U+rVV10 may be too narrow, but a U on Mo or W can also open a gap in a crystal that is really a metal."]}, "run_times": {"this_property": ["HSE06 single point with band energies (16 atoms, 18 k-points, bands at 6 k-points, spin-polarised): 37 s on 16 vCPUs (AMD EPYC).", "PBEsol+U single point (16 atoms, 8 k-points, spin-polarised): 12 s on 4 vCPUs (Intel Xeon Platinum 8488C).", "HSE06 single point (16 atoms, 18 k-points, spin-polarised): 19 s on 16 vCPUs (AMD EPYC).", "r²SCAN+U+rVV10 single point with independent-particle optics (16 atoms, 90 k-points, 45-point k-mesh for the optics, 171 bands, k·p interpolation between the k-points, spin-polarised): 96 s on 16 vCPUs (Intel Xeon).", "r²SCAN+U+rVV10 single point with independent-particle optics (16 atoms, 90 k-points, 1 k-point for the optics, 55 empty bands, spin-polarised): 67 s on 16 vCPUs (Intel Xeon).", "Together these used 59 vCPU-minutes."]}}